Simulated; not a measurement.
{"formula": "Ta8Mn", "space_group": "I4/mmm", "property": "electric field gradients and quadrupole couplings", "method": {"name": "r²SCAN", "program": "dft", "known_error": "In our tests on 74 crystals, none a known magnet or with a U, 83 quadrupole couplings lay typically 10% from the measured ones, but small ones can be far off, and in four salts with nearly degenerate d orbitals Fe's Mössbauer splittings were mostly 1.6 to 3 times too large."}, "notes": ["The gradients are for atoms at rest. Vzz is the tensor's principal value of largest size. A coupling is the size of eQVzz/h, for the isotope's tabulated quadrupole moment Q (Stone, IAEA, INDC(NDS)-0833, 2021). A site's number counts its element's sites in the structure's order.", "Spin–orbit coupling is left out, which can move the gradients at and beside Ta. In our tests it moved some heavy elements' by next to nothing, and Bi's in Bi₂Se₃ by over half.", "The gradients are those of the magnetic state, whose order, uneven filling of the orbitals or slight distortion can give a site a gradient or an asymmetry that the structure's symmetry forbids. Where it makes a site's atoms differ, the largest is given. An NQR line leaves out the hyperfine field of that order, which would split it.", "The remaining notes are on the crystal's structure and ground state.", "r²SCAN can give a metal moments that are too large, or that the real one lacks, and can choose the wrong order."], "caution": "Some of these results are doubtful; see the notes after them.", "structure": {"cell": {"a": 9.731, "c": 3.324}, "sites": [["Ta", "8h", 0.3359, 0.3359, 0], ["Ta", "8i", 0.3311, 0, 0], ["Mn", "2a", 0, 0, 0]], "relaxed_in": "r²SCAN", "starting_structure": "a calculated one from the Alexandria database"}, "values": {"sites": {"Ta1": {"Vzz_1e21_V_per_m2": 1.34, "asymmetry": 0.86, "isotope": "181Ta", "quadrupole_coupling_size_MHz": 103, "highest_NQR_line_MHz": 20.2}, "Ta2": {"Vzz_1e21_V_per_m2": 5.4, "asymmetry": 0.11, "isotope": "181Ta", "quadrupole_coupling_size_MHz": 414, "highest_NQR_line_MHz": 88.6}, "Mn": {"Vzz_1e21_V_per_m2": 2.3, "asymmetry": 0.0, "Vzz_axis": "along c", "isotope": "55Mn", "quadrupole_coupling_size_MHz": 18.4, "highest_NQR_line_MHz": 5.51}}}, "ground_state": {"method": "r²SCAN", "program": "dft", "energy_above_hull_meV_per_atom": 62, "magnetic_order": "ferromagnetic"}, "notes_on_the_results": {"notes": ["By Löwdin's projections, Mn's d orbitals hold 5.69 electrons, and dxy + dx²−y² − (dxz + dyz)/2 − dz² is −0.04, with z along the axis of Vzz. These counts move charge from anions to cations, so they compare only between sites with like neighbours, and to about 0.03 electron. A positive imbalance makes Vzz more positive, but uneven p orbitals, which aren't counted, often outweigh it.", "At Ta1 and Ta2, a coarser mesh of k-points may change the gradient by up to a quarter, or by 0.04 × 10²¹ V/m² where it is small.", "Where the asymmetry is near 1, Vzz's sign and axis say little."]}, "run_times": {"this_property": ["r²SCAN single point with electric field gradients, 2 runs (9 atoms, spin-polarised): 42 s (1,280 k-points) and 73 s (2,592 k-points) on 16 vCPUs (AMD EPYC).", "r²SCAN single point (9 atoms, 648 k-points, spin-polarised): 32 s on 16 vCPUs (AMD EPYC).", "Together these used 39 vCPU-minutes."]}}